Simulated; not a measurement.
{"formula": "K2GeO2S", "space_group": "C2/m", "property": "refractive index and optical absorption", "method": {"name": "r²SCAN by independent particles, moved to HSE06's gap, without excitons, local fields, phonons or spin–orbit coupling", "program": "dft", "known_error": "In our tests on 54 crystals with direct gaps over 1.2 eV, it missed the refractive index measured below the gap by 3% on average, while Abbe numbers were about a quarter too high, and absorption near the edge was often only half the measured."}, "notes": ["The remaining notes are on the crystal's structure and ground state.", "The gap in r²SCAN is typically 20 to 30% too narrow, by our tests."], "structure": {"cell": {"a": 12.562, "b": 6.316, "c": 8.195, "beta": 127.25}, "sites": [["K", "4i", 0.0875, 0, 0.3132], ["K", "4i", 0.3603, 0, 0.2567], ["Ge", "4i", 0.3816, 0, 0.8144], ["O", "4g", 0, 0.2983, 0], ["O", "4i", 0.3747, 0, 0.5991], ["S", "4i", 0.1955, 0, 0.7731]], "relaxed_in": "r²SCAN", "starting_structure": "a calculated one, made by putting other elements into a structure from the Materials Project or the Crystallography Open Database and relaxing it with the learned potential PET-OMat"}, "values": {"refractive_index_at_long_wavelengths": 1.73, "electronic_permittivity": 2.98, "refractive_index_at_589_nm": 1.76, "refractive_index_at_589_nm_by_polarisation": {"along b": 1.68, "nearly perpendicular to the ab plane": 1.73, "at 6° from a": 1.87}, "birefringence_at_long_wavelengths": 0.169, "birefringence_at_589_nm": 0.188, "abbe_number": 31, "onset_of_direct_absorption_at_1_per_μm_eV": 4.56, "onset_above_band_gap_eV": 0.27, "onset_of_direct_absorption_at_10_per_μm_eV": 5.55, "direct_absorption_at_589_nm_per_μm": 0, "efficiency_of_an_ideal_solar_cell_0.5_μm_thick_by_direct_absorption_percent": 0.0}, "ground_state": {"method": "r²SCAN", "program": "dft", "energy_above_hull_meV_per_atom": 35, "magnetic_order": "none"}, "notes_on_the_results": {"notes": ["Every transition is moved up by 0.74 eV, which makes the least direct gap 4.30 eV, as in HSE06. The band gap in HSE06 is 4.28 eV, and without phonons nothing is absorbed between the two.", "The transition across r²SCAN's least direct gap, at Γ, is weak: its Kane energy 2|p|²/m is 0.74 eV, as a mean over polarisations. The first transition at that point whose mean Kane energy is 1 eV or more lies 0.71 eV higher.", "Some polarisation reaches 1 per μm at 4.33 eV, and at 5.01 eV all of them do, a spread of 0.69 eV. The first polarisation lies nearly perpendicular to the ab plane and the last at 3° from a, 81° apart.", "Up to 11 eV, the mean ε₂, smoothed by 0.1 eV, has peaks of 3.5 at 6.5 eV, 3.8 at 8.5 eV, 3.5 at 9.0 eV and 3.4 at 10.1 eV.", "The onsets share the error of HSE06's gap. In our tests on crystals other than halides to which it gave 4 to 6 eV, HSE06 missed 14 measured band gaps by 0.4 eV on average, nearly always too narrow, and 28 edges of absorption by as much, either way."]}, "run_times": {"this_property": ["HSE06 single point with band energies (12 atoms, 3×3×3 k-mesh, bands at 7 k-points): 25 s on 16 vCPUs (Intel Xeon).", "r²SCAN single point with independent-particle optics (12 atoms, 72 k-points, 36-point k-mesh for the optics, 100 bands, k·p interpolation between the k-points): 45 s on 4 vCPUs (Intel Xeon).", "r²SCAN single point with independent-particle optics (12 atoms, 72 k-points, 1 k-point for the optics, 26 empty bands): 16 s on 4 vCPUs (Intel Xeon).", "Together these used 11 vCPU-minutes."]}}